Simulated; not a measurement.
{"formula": "ZnS", "space_group": "P3m1", "property": "band gap", "method": {"name": "HSE06, without phonons or spin–orbit coupling, but for the values that name the coupling", "program": "dft", "known_error": "In our tests on 150 semiconductors to which it gave 1 to 4 eV, HSE06 missed the measured gap by 0.3 eV on average, and was up to about 1 eV too narrow in ionic ones."}, "structure": {"cell": {"a": 3.81, "c": 24.913}, "sites": [["Zn", "1a", 0, 0, 0], ["Zn", "1a", 0, 0, 0.2504], ["Zn", "1a", 0, 0, 0.6253], ["Zn", "1b", "1/3", "2/3", 0.1251], ["Zn", "1b", "1/3", "2/3", 0.3755], ["Zn", "1b", "1/3", "2/3", 0.7502], ["Zn", "1c", "2/3", "1/3", 0.5004], ["Zn", "1c", "2/3", "1/3", 0.8751], ["S", "1a", 0, 0, 0.0937], ["S", "1a", 0, 0, 0.3442], ["S", "1a", 0, 0, 0.7189], ["S", "1b", "1/3", "2/3", 0.2189], ["S", "1b", "1/3", "2/3", 0.4691], ["S", "1b", "1/3", "2/3", 0.8439], ["S", "1c", "2/3", "1/3", 0.594], ["S", "1c", "2/3", "1/3", 0.9688]], "relaxed_in": "r²SCAN", "starting_structure": "a calculated one from the Materials Project"}, "values": {"band_gap_eV": 3.39, "gap_type": "direct", "valence_top_at": "Γ", "conduction_bottom_at": "Γ", "least_direct_gap_eV": 3.39, "band_gap_with_spin_orbit_eV": 3.37}, "measured": ["Measured on ZnS (phase not stated): band gap 3.6 eV (300 K).", "Measured on ZnS (F-43m): band gap 3.7 eV (295 K, optical transmission).", "Measured on ZnS (phase not stated): band gap 3.8 eV (n-type).", "Measured on ZnS (phase not stated): band gap 3.67 eV (bulk).", "Measured on ZnS (zinc-blende, F-43m): band gap 3.67 eV (298 K, direct, optical absorption)."], "ground_state": {"method": "r²SCAN", "program": "dft", "energy_above_hull_meV_per_atom": 0, "band_gap_eV": 2.72, "magnetic_order": "none"}, "notes_on_the_results": {"notes": ["The gap with spin–orbit coupling is HSE06's, less the 0.02 eV that the coupling takes from the gap in r²SCAN on this structure."]}, "run_times": {"this_property": ["HSE06 single point (16 atoms, 36 k-points): 51 s on 16 vCPUs (Intel Xeon).", "r²SCAN+SOC single point with band energies (16 atoms, 36 k-points, with a search for the band edges): 4.0 min on 16 vCPUs (AMD EPYC).", "Together these used 77 vCPU-minutes.", "Of these, the runs added for a study of the band edges with spin–orbit coupling used 64 vCPU-minutes."]}}